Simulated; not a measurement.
{"formula": "TiPd3", "space_group": "P6_3/mmc", "property": "relaxed structure and ground state", "method": {"name": "PBE+D3", "program": "dft", "in_general": "The crystal is relaxed with density functional theory in a plane-wave PAW code, using PBE+D3, with spin. That is PBE, a GGA functional, with the D3(BJ) correction for dispersion forces. DFT starts from a learned potential's guess (PET-MAD or PET-OMat) where that lies near the starting structure, and from the starting structure too where the guess goes far. A few collinear magnetic orders are tried wherever a moment survives, and the relaxation keeps the starting symmetry unless such an order lowers it. All this is at 0 K, for perfectly ordered crystals, without zero-point energy, spin–orbit coupling or a Hubbard U."}, "values": {"volume_Å3_per_atom": 14.53, "density_g_per_cm3": 10.49, "formation_energy_eV_per_atom": -0.674, "band_gap_eV": 0.0, "magnetic_order": "none"}, "structure": {"cell": {"a": 5.478, "c": 8.944}, "sites": [["Ti", "2a", 0, 0, 0], ["Ti", "2c", "1/3", "2/3", 0.25], ["Pd", "6g", 0.5, 0, 0], ["Pd", "6h", 0.8336, 0.6672, 0.25]], "relaxed_in": "PBE+D3", "starting_structure": "a calculated one from the Materials Project", "before_relaxation": {"space_group": "P6_3/mmc", "cell": {"a": 5.514, "c": 8.99}, "sites": [["Ti", "2a", 0, 0, 0], ["Ti", "2c", "1/3", "2/3", 0.25], ["Pd", "6g", 0.5, 0, 0], ["Pd", "6h", 0.8335, 0.667, 0.25]]}}, "notes_on_the_results": {"notes": ["Relaxed TiPd₃: space group P6_3/mmc, 16 atoms in the primitive cell, 14.53 Å³ per atom, 10.49 g/cm³", "Neighbours: Ti1 has 12 Pd at 2.74 Å [cuboctahedron]. Ti2 has 12 Pd at 2.74 Å [anticuboctahedron]. Pd1 has 4 Ti at 2.74 Å and 8 Pd at 2.74 Å [cuboctahedron]. Pd2 has 8 Pd (2 at 2.73 and 6 at 2.74 Å) and 4 Ti at 2.74 Å [anticuboctahedron]. The shortest Ti–Ti distance is 3.87 Å.", "Formation energy: −0.674 eV per atom, from ω-Ti (space group P6/mmm; PBE+D3 puts this form 15 meV per atom lower than hcp Ti) and fcc Pd (space group Fm-3m).", "Magnetism: no moments. No lower state came from starting with parallel spins.", "Band gap (PBE+D3): none, so it is a metal. The density of states at the Fermi level, averaged over about 0.1 eV, is 0.33 per eV per atom."]}, "run_times": {"this_calculation": ["PBE+D3 single point, 5 runs (16 atoms): from 9 s (48 k-points, spin-polarised) to 26 s (486 k-points) on 4 vCPUs (AMD EPYC), summing to 73 s.", "PBE+D3 relaxation (16 atoms, 245 k-points, 5 steps): 18 s on 16 vCPUs (AMD EPYC).", "PBE+D3 single point with band energies (16 atoms, 245 k-points, bands at 95 k-points): 10 s on 16 vCPUs (AMD EPYC).", "s-dftd3, D3 dispersion energies at several volumes (16 atoms): 1 s on 4 vCPUs (AMD EPYC).", "Together these used 12 vCPU-minutes."]}}